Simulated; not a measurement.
{"formula": "LiCu3TiS4", "space_group": "P-43m", "property": "the gap in a hybrid that is tuned to an exact condition in this crystal", "method": {"name": "an optimally tuned hybrid, starting from the crystal as relaxed in r²SCAN", "program": "Our DFT code; Quantum ESPRESSO 7.5 and the patched development version 8.0dev_s227 for the tuning; Wannier90 4.0.3", "run_in": "an optimally tuned hybrid with spin–orbit coupling", "in_general": "It is a PBE-based variant of Wing et al.'s hybrid (arXiv:2012.03278). Exact exchange has a share 1/ε∞ at long range. At short range it is tuned until removing an electron from a valence Wannier function costs its level's depth. Elements beyond Ni bring spin–orbit coupling. On 16 simple solids' measured cells, ours missed measured gaps by 0.13 eV on average, 0.4 at worst, allowing for omitted zero-point motion. Quantum ESPRESSO gives the energies, Wannier90 the function, pydefect the images' term and our DFT code the bands. Our own scripts find the share and the function's level and spread, and take spin–orbit coupling and off-mesh edges from a simpler hybrid.", "caveats": ["With r²SCAN's permittivity in place of a hybrid's, this version's gaps lay 0.1 eV under the published method's on average in 16 solids, and 0.3 eV under at most."]}, "notes": ["The crystal as relaxed in r²SCAN was calculated, with no atom moved, in a hybrid based on PBE whose share of exact exchange changes smoothly with the distance between electrons, from one value to another, and is half-way at 1.3 Å. That distance, set by a range parameter of 0.2 per bohr, is held fixed. Quantum ESPRESSO and Wannier90 tuned the share, and our DFT code gave the bands.", "The share at short range was tuned on a Wannier function of the topmost isolated valence bands (15 per formula unit), the one whose mean level was highest in a first trial. Its centre is at Cu, and its spread is 3.45 Å²."], "values": {"band_gap_by_the_optimally_tuned_hybrid_in_eV": 2.79, "excess_of_the_least_direct_gap_over_the_band_gap_by_the_optimally_tuned_hybrid_in_eV": 0.47, "tuned_share_of_exact_exchange_at_short_range_in_%": 22.3, "spread_of_the_Wannier_function_that_it's_tuned_on_in_Å²": 3.45}, "structure": {"cell": {"a": 5.475}, "sites": [["Li", "1a", 0, 0, 0], ["Cu", "3c", 0, 0.5, 0.5], ["Ti", "1b", 0.5, 0.5, 0.5], ["S", "4e", 0.2603, 0.2603, 0.2603]], "relaxed_in": "r²SCAN", "starting_structure": "a calculated one, made by putting other elements into a structure from the Materials Project or the Crystallography Open Database and relaxing it with the learned potential PET-OMat"}, "notes_on_the_results": {"notes": ["At long range the share is 15.7%, the inverse of the electronic permittivity, which by perturbation theory in r²SCAN is 6.35.", "In exact theory, taking an electron out of the highest filled level costs just that level's depth. A solid's bands are too spread out to show whether a hybrid obeys this, so it is asked of the function. In a cell of 72 atoms, with 0.30 eV added for the hole's periodic images, taking the electron out cost 0.19 eV more than the depth at a share of 17%, and 0.13 eV less than the depth at a share of 26%. A straight line through those gives the tuned share, 22.3%. An error of a tenth in the images' term would move that by 0.8 points.", "Band gap in the tuned hybrid, with spin–orbit coupling: 2.79 eV, indirect, from R to X. The least direct gap is 3.27 eV, at a point near k = (0.5, 0.5, 0.29). Without the coupling the band gap is 2.82 eV. Here k is in the reciprocal axes of the conventional cell."]}, "run_times": {"this_calculation": ["Our DFT code, r²SCAN DFPT permittivity and Born charges with their ground state (9 atoms, 5×5×5 k-mesh, further k-points of its own for the field's response): 33 s on 4 vCPUs (Intel Xeon).", "pydefect, image-charge correction: 2 s on 4 vCPUs (AMD EPYC).", "Our DFT code, PBE-based global hybrid single point with band energies (9 atoms, 54 k-points, bands at 5 k-points): 90 s on 16 vCPUs (AMD EPYC).", "Our DFT code, range-separated hybrid single point (9 atoms, 54 k-points): 16 s on 16 vCPUs (AMD EPYC).", "Our DFT code, r²SCAN+SOC single point with band energies (9 atoms, 54 k-points, with a search for the band edges over many further k-points): 10 s on 16 vCPUs (AMD EPYC).", "Our DFT code, PBE-based global hybrid+SOC single point with band energies (9 atoms, 54 k-points, bands at 2 k-points): 2.5 min on 16 vCPUs (AMD EPYC)."]}}